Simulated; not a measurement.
{"formula": "AuInS2", "space_group": "R-3m", "property": "electronic permittivity and Born charges", "method": {"name": "HSE06 perturbation theory, with the ions held, on the structure from r²SCAN", "program": "dft", "known_error": "In our tests of HSE06 on 19 crystals without moments, the electronic permittivity was typically 2% from the measured one, and at worst 35% too low."}, "notes": ["The indices and the reflectance, at normal incidence, hold well below the gap and above the vibrations, and the polarisability is by Clausius and Mossotti's relation. A single permittivity is a mean over directions, and the single index and the reflectance follow from the mean electronic permittivity. The principal indices are listed lowest first, and the birefringence is their spread.", "Tensors have x along a and y in the plane of a and b, and a Born tensor is that of the atom at its site's listed position, with a row for each direction of the field.", "The structure's stability wasn't tested in HSE06.", "The values leave out spin–orbit coupling.", "The remaining notes are on the crystal's structure and ground state.", "The gap in r²SCAN is typically 20 to 30% too narrow, by our tests."], "caution": "Some of these results are doubtful; see the notes after them.", "values": {"electronic_permittivity": 6.4, "refractive_index": 2.53, "principal_refractive_indices": [2.407, 2.407, 2.759], "birefringence": 0.352, "reflectance_below_the_gap": 0.188, "electronic_polarisability_Å3_per_formula_unit": 14.6, "electronic_permittivity_tensor": [[5.79, 0, 0], [0, 5.79, 0], [0, 0, 7.61]], "born_charges_e": [{"site": "Au", "mean": 0.15, "tensor": [[-0.11, 0, 0], [0, -0.11, 0], [0, 0, 0.65]]}, {"site": "In", "mean": 3.58, "tensor": [[3.94, 0, 0], [0, 3.94, 0], [0, 0, 2.87]]}, {"site": "S", "mean": -1.86, "tensor": [[-1.92, 0, 0], [0, -1.92, 0], [0, 0, -1.76]]}]}, "structure": {"cell": {"a": 3.882, "c": 21.91}, "sites": [["Au", "3a", 0, 0, 0], ["In", "3b", 0, 0, 0.5], ["S", "6c", 0, 0, 0.1042]], "relaxed_in": "r²SCAN", "starting_structure": "a calculated one from the Open Quantum Materials Database"}, "ground_state": {"method": "r²SCAN", "program": "dft", "energy_above_hull_meV_per_atom": 0, "magnetic_order": "none"}, "notes_on_the_results": {"notes": ["Those differ slightly, which adds to the error of any difference between the runs, and can by itself fail a check.", "The field's k-mesh was a little too coarse. So HSE06's response is corrected by two thirds of the change that r²SCAN shows from that mesh to a converged one, since HSE06's electronic permittivity changed by about that share in our tests. Uncorrected, the mean electronic permittivity is 6.26.", "Where the gap without exact exchange is narrow or closed, as it is here, HSE06's electronic permittivity can be far off."]}, "run_times": {"this_property": ["HSE06 single point (4 atoms, 100 k-points): 10 s on 16 vCPUs (AMD EPYC).", "HSE06 DFPT permittivity and Born charges with their ground state (4 atoms, 100 k-points): 5.8 min on 16 vCPUs (AMD EPYC).", "r²SCAN DFPT permittivity and Born charges with their ground state (4 atoms, 100 k-points): 52 s on 4 vCPUs (AMD EPYC).", "r²SCAN DFPT permittivity and Born charges with their ground state (4 atoms, 256 k-points, further k-points of its own for the field's response): 31 s on 4 vCPUs (AMD EPYC).", "Together these used 1.7 vCPU-hours."]}}